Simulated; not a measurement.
{"formula": "CeNBr", "space_group": "P4/nmm", "property": "relaxed structure and formation energy", "method": {"name": "r²SCAN+rVV10", "program": "dft", "known_error": "On layered crystals in our tests, it missed measured formation enthalpies by 0.08 eV per atom and volumes by 1.9% on average. Its competing phases and elements may have used any of our builds. Put on one zero, their energies agreed within 0.13 meV per atom in nine of ten, but about one magnetic run in fifty ended in another state."}, "notes": ["The hull is built from a list of measured and predicted phases of these elements, in the same method. Most of those were relaxed by a learned potential and then loosely by DFT, which in a few left the potential's cell as it was.", "The formation energy is relative to fcc Ce, N₂ molecules and solid Br₂.", "Our list of phases has no other structure of this formula, so none was compared.", "The gap in r²SCAN+rVV10 is typically 20 to 30% too narrow, by our tests."], "structure": {"origin_choice": 2, "cell": {"a": 3.932, "c": 7.983}, "sites": [["Ce", "2c", 0.25, 0.25, 0.1432], ["N", "2a", 0.75, 0.25, 0], ["Br", "2c", 0.25, 0.25, 0.6509]], "relaxed_in": "r²SCAN+rVV10", "before_relaxation": {"source": "a calculated one, made by putting other elements into a structure from the Materials Project or the Crystallography Open Database and relaxing it with the learned potential PET-OMat", "space_group": "P4/nmm", "origin_choice": 2, "cell": {"a": 3.939, "c": 8.941}, "sites": [["Ce", "2c", 0.25, 0.25, 0.1292], ["N", "2a", 0.75, 0.25, 0], ["Br", "2c", 0.25, 0.25, 0.6781]]}}, "values": {"formation_energy_eV_per_atom": -1.99, "energy_above_hull_meV_per_atom": 0, "cohesive_energy_eV_per_atom": 5.53, "band_gap_eV": 1.58, "gap_is_direct": false, "least_direct_gap_eV": 1.62, "density_g_per_cm3": 6.3, "volume_Å3_per_atom": 20.57, "magnetic_order": "none", "dimensions_of_bonding": 2, "is_polar": false, "nearest_neighbours_Å": {"Ce–N": 2.27, "Ce–Br": 3.23}, "neighbours": {"Ce": "4 N at 2.27 Å, 6 Br (4 at 3.23, 1 at 3.93 and 1 at 4.05 Å) and 8 Ce (4 at 3.60 and 4 at 3.93 Å)", "N": "4 Ce at 2.27 Å", "Br": "6 Ce (4 at 3.23, 1 at 3.93 and 1 at 4.05 Å)"}, "lowest_mixture_of_other_formulas": [{"formula": "Ce2NBr3", "space_group": "I4_1/a", "share_of_atoms": 0.5, "formation_energy_eV_per_atom": -2.152, "structure_is_from": "the Materials Project"}, {"formula": "Ce2N2Br", "space_group": "P-3m1", "share_of_atoms": 0.417, "formation_energy_eV_per_atom": -1.95, "structure_is_by_analogy": true}, {"formula": "N2", "space_group": "P4_2/mnm", "share_of_atoms": 0.083, "formation_energy_eV_per_atom": -0.047, "structure_is_from": "the Materials Project"}], "energy_above_that_mixture_meV_per_atom": -98}, "notes_on_the_results": {"notes": ["DFT reaches this structure both by itself and after a learned potential has taken the relaxation's first steps. No distortion of lower symmetry was looked for, except any that an order of spins or orbitals brings, so the crystal may be unstable against one.", "Through its 4 N and 6 Br, Ce shares faces with 8 Ce, edges with 4 Ce, and corners with 6 Ce.", "The strongest bonds, judged by their lengths, form layers, and the shortest contact between those is Br–Br at 3.68 Å.", "No moments survive from a start with parallel spins.", "The band gap is indirect, from a point near k = (0.28, 0.28, 0) to Γ. The least direct gap lies at Γ. Here k is in the reciprocal axes of the conventional cell."]}, "run_times": {"relaxation_and_ground_state": ["r²SCAN+rVV10 single point, 2 runs (6 atoms, 64 k-points, spin-polarised): 7 s each on 4 vCPUs (AMD EPYC).", "r²SCAN+rVV10 relaxation, 4 runs (6 atoms): from 8 s (75 k-points, 2 steps) to 15 s (64 k-points, 7 steps) on 4 vCPUs (AMD EPYC), summing to 47 s.", "r²SCAN+rVV10 single point with band energies, 3 runs (6 atoms, 64 k-points): from 5 s (bands at 20 k-points) to 6 s (bands at 10 k-points) on 4 vCPUs (AMD EPYC), summing to 17 s.", "Together these used 5.2 vCPU-minutes."]}}